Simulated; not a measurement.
{"formula": "Ti13In3", "space_group": "Amm2", "property": "plasma frequency and Fermi velocity", "method": {"name": "r²SCAN", "program": "The DFT code and BoltzTraP2 26.3.1", "known_error": "In our tests on 28 metals, its plasma frequencies missed the measured ones by 13% in the median and were mostly too high, most of all in the magnets Fe and FeSn, at 1.7 and 2.6 times the measured."}, "notes": ["BoltzTraP2 interpolated the bands from 196 irreducible k-points. The sums over the Fermi surface are at 300 K, without spin–orbit coupling. The plasma frequency is Drude's, unscreened. All electrons are taken to have one mean free path λ, which isn't calculated. Correlations that make electrons heavier are left out.", "These are the figures of the magnetic order that is given, and can change much with that order.", "The remaining notes are on the crystal's structure and ground state.", "r²SCAN can give a metal moments that are too large, or that the real one lacks, and can choose the wrong order."], "caution": "The crystal's structure or ground state is in some doubt; see the notes after the results.", "structure": {"cell": {"a": 7.056, "b": 9.098, "c": 9.096}, "sites": [["Ti", "2a", 0, 0, 0], ["Ti", "2a", 0, 0, 0.4772], ["Ti", "2b", 0.5, 0, 0.4801], ["Ti", "4c", 0.2465, 0, 0.2473], ["Ti", "4d", 0, 0.2359, 0.2401], ["Ti", "4e", 0.5, 0.2422, 0.2365], ["Ti", "8f", 0.2469, 0.2425, 0.4855], ["In", "2b", 0.5, 0, 0.9972], ["In", "4c", 0.244, 0, 0.7364]], "relaxed_in": "r²SCAN", "starting_structure": "a calculated one from the Alexandria database"}, "values": {"plasma_frequency_eV": 1.27, "rms_fermi_velocity_1e5_m_per_s": 1.29, "resistivity_times_mean_free_path_1e-16_ohm_m2": 43.9, "lowest_plasma_frequency_eV": 1.16, "highest_plasma_frequency_eV": 1.35, "resistivity_times_mean_free_path_along_best_axis_1e-16_ohm_m2": 40.6, "resistivity_times_mean_free_path_along_worst_axis_1e-16_ohm_m2": 52.2, "spin_polarisation_of_current_percent": 21}, "ground_state": {"method": "r²SCAN", "program": "dft", "energy_above_hull_meV_per_atom": 53, "magnetic_order": "ferrimagnetic", "kind_of_order_is_decided_in_this_method": false}, "notes_on_the_results": {"notes": ["The plasma frequency is 1.35 eV along c, 1.30 along a and 1.16 along b, with a root mean square of 1.27.", "The resistivity times λ is 40.6 × 10⁻¹⁶ Ω m² along a, 40.7 along c and 52.2 along b, with a harmonic mean of 43.9.", "The mean plasma frequency is 0.99 eV for the majority spin and 0.80 eV for the minority spin, which add in squares. In these sums the two spins have 0.40 and 0.27 states per eV and atom, with root-mean-square velocities of 1.30 and 1.27 × 10⁵ m/s. With one relaxation time, the current's spin polarisation is 21%, in favour of the majority spin.", "The remaining notes are on the crystal's structure and ground state.", "The magnetic order is undecided, since the lowest states are too close to rank with confidence.", "In its magnetic order, a distortion strains the crystal by up to 0.3% and shifts atoms by up to 0.09 Å, which is averaged out in the structure that is given."]}, "run_times": {"this_property": ["r²SCAN single point with band energies, 3 runs (16 atoms, 360 k-points, spin-polarised): from 78 s (bands at 78 k-points) to 5.4 min (bands at 320 k-points) on 16 vCPUs, summing to 8.6 min.", "BoltzTraP2, band interpolation and Boltzmann transport, 2 runs (16 atoms, 28 bands): 5 s (78 irreducible k-points) and 6 s (196 irreducible k-points) on 4 vCPUs (Intel Xeon).", "Together these used 2.3 vCPU-hours."]}}